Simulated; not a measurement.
{"formula": "BaTiO3", "space_group": "R3m", "property": "point defect", "of": {"defect": "Fe on Ba's site"}, "method": {"name": "DD-RSH-CAM supercell at one k-point, with the atoms relaxed from where r²SCAN left them after a search in PBEsol, and corrected for its size, with r²SCAN's changes of energy in a larger supercell of 130 atoms", "program": "VASP 6.6.1, with our DFT code for the band gap and the permittivities, and pydefect 0.10.1 for the correction", "known_error": "Only four levels of V to Ni in semiconductors were checked, which were 0.5 eV from measured ones on average and up to 1.2; those tests had no larger supercell and no relaxation in the hybrid. This method failed a later check on 3d metals on a host atom's site, though it would have passed without the cases in Ge. It missed 4 of 13 measured levels, and we allowed at most a fifth. With each missed one put at a band edge, it was off by 27% of the gap on average, and a guess of mid-gap by 28%. That leaves out 32 more, which it hadn't settled or hadn't been run for. Of the 8 in hosts other than Ge it missed 1, and was off by 19%, against that guess's 23%."}, "notes": ["Charges from +2 to −2 were calculated, in a supercell of 60 atoms whose images lie 9.8 Å apart. There, at one mean-value k-point, away from Γ, VASP relaxed 46 defect structures with PBEsol, and then, with r²SCAN, the best at each charge that the defect held. A relaxation stops, often at its first step in the second functional, once it is predicted to gain under 4 meV more in the first or 8 meV in the second, and that gain is counted. One that runs out of steps may have up to 50 meV left. The size correction (after Kumagai and Oba) uses a static permittivity of 24 to 46 by axis.", "An electron that might trap itself beside it wasn't sought.", "The remaining notes are on the crystal's structure and ground state.", "The gap in r²SCAN is typically 20 to 30% too narrow, by our tests."], "caution": "Some of these results are doubtful; see the notes after them.", "values": {"stable_charges": null, "transition_levels": null}, "structure": {"cell": {"a": 5.68, "c": 6.994}, "sites": [["Ba", "3a", 0, 0, 0], ["Ti", "3a", 0, 0, 0.4865], ["O", "9b", 0.1635, 0.8365, 0.3496]], "relaxed_in": "r²SCAN", "starting_structure": "a measured one from the Crystallography Open Database"}, "ground_state": {"method": "r²SCAN", "program": "our DFT code", "energy_above_hull_meV_per_atom": 0, "magnetic_order": "none"}, "notes_on_the_results": {"notes": ["VASP then relaxed the perfect cell and six of the defect's structures in DD-RSH-CAM, on the same lattice. The perfect cell's atoms moved by up to 0.03 Å, which gained 0.18 eV, and the defect's structures were given the same moves beforehand. The valence-band top is the perfect cell's highest level, moved by r²SCAN's step from its k-point to the true top. The gap of 5.22 eV is DD-RSH-CAM's by our DFT code on r²SCAN's structure, plus the 0.26 eV by which relaxing widened it at the cell's k-point. DD-RSH-CAM's share of exact exchange falls from 100% at short range to 19% at long range, which is the inverse of the crystal's electronic permittivity, and is half way between at 0.3 Å. Where a band edge is made of d levels whose shell isn't full, DD-RSH-CAM's gap can be far too wide: by 1 to 3 eV in the monoxides from MnO to NiO (Liu et al., 2020, J. Phys.: Condens. Matter 32, 015502). In our tests it is 0.7 eV too wide in TiO₂, whose shell is empty, and in LiCoO₂, whose cobalt has no moment, it is 6.5 eV where HSE06 gives 4.2.", "With r²SCAN, VASP also relaxed the states that are stable or nearly so in a larger supercell, of 130 atoms whose images lie 12.7 Å apart, and corrected them likewise. That changed their energies by −0.03 eV at +2, 0.00 eV at +1 and +0.03 eV at 0. DD-RSH-CAM wasn't run in that cell, and its energies at those charges are given the same changes.", "Its levels in DD-RSH-CAM aren't settled, since not every run finished soundly.", "Counting from the valence-band top, the study from r²SCAN's energies, in HSE06's gap of 4.0 eV, has (+2/+1) at 1.36 eV; (+1/0) at 2.42 eV. That puts (+2/+1) 2.61 eV and (+1/0) 1.54 eV below HSE06's conduction-band bottom.", "These further numbers aren't settled. By DD-RSH-CAM's own states, at +2, +1, 0 and −1, (+2/+1) lies 1.64 eV above the valence-band top, and (+1/0) lies 1.78 eV above the valence-band top.", "The functionals r²SCAN and HSE06 agree that this defect can turn positive (a donor level), but not on whether it can also turn negative (an acceptor level): in r²SCAN it is stable at a charge of +2, +1 and 0; in HSE06 at +2, +1, 0 and −1. A level counts here however deep it is, and needn't dope the crystal. Further charges may be stable in r²SCAN. The defect has no settled list of charges in DD-RSH-CAM. Of the levels that can be compared, (+1/0) differs most: r²SCAN and HSE06 put it 61% and 48% of the way up their gaps, and differ by 13% of the gap. Levels that aren't settled in DD-RSH-CAM are left out of this comparison, and the functionals may differ more on those. These results aren't independent: each hybrid starts from r²SCAN's structures and spins and tries no other charge, and r²SCAN takes HSE06's band edges."]}, "run_times": {"this_property": ["Our DFT code, r²SCAN DFPT permittivity and Born charges with their ground state (5 atoms, 128 k-points, further k-points of its own for the field's response): 5 s on 4 vCPUs (AMD EPYC).", "Our DFT code, RPA@r²SCAN dielectric matrix at one q-point with its ground state (5 atoms, 2×2×2 k-mesh, 585 empty bands, 150 eV screening cutoff): 3 s on 4 vCPUs (AMD EPYC).", "Our DFT code, DD-RSH-CAM single point (5 atoms, 128 k-points): 12 s on 16 vCPUs (AMD EPYC).", "Our DFT code, DD-RSH-CAM's screened stand-in single point with band energies (5 atoms, 128 k-points, bands at 2 k-points): 19 s on 16 vCPUs (AMD EPYC).", "Our DFT code, r²SCAN single point, 2 runs (5 atoms): 6 s (128 k-points) and 8 s (9×9×9 k-mesh) on 4 vCPUs (AMD EPYC).", "Our DFT code, HSE06 single point with band energies (5 atoms, 128 k-points, bands at 2 k-points): 14 s on 16 vCPUs (AMD EPYC).", "Our DFT code, r²SCAN single point with band energies (5 atoms, 250 k-points, bands at 4 k-points): 6 s on 4 vCPUs (AMD EPYC).", "Our DFT code, r²SCAN DFPT Γ-point phonons, permittivity and Born charges with their ground state (5 atoms, 128 k-points, further k-points of its own for the field's response): 19 s on 4 vCPUs (AMD EPYC).", "pydefect, finite-size charge corrections, 52 runs: 1 to 4 s each on 4 vCPUs, summing to 2.0 min.", "Its runs, timed or not, include those on the perfect crystal, and the semilocal search for the defect's structures."]}}